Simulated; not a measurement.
{"pair": "O–Ru", "atomic_numbers": [8, 44], "series": ["Short-range repulsion between O and another atom", "Short-range repulsion between Ru and another atom"], "about": "The energy of two neutral atoms as they're pushed together, over that of the separate atoms in the same method. It sets how an ion scatters and slows in plasma etching, sputtering and implantation. Each value is that of the lowest electronic state found with the nuclei at rest. A real collision can be too fast to stay in that state, and can eject electrons, and in a solid the neighbours change the last few eV.", "method": "All-electron calculations in PySCF, spin-unrestricted, with scalar relativity (spin-free X2C), Gaussian nuclei, density fitting and no spin–orbit coupling. The basis is Dyall's uncontracted all-electron triple-zeta one, to which we added even-tempered diffuse functions, and d and f functions in its gaps. It has no counterpoise correction. Of the functionals, r²SCAN is the main one, and only ωB97M-V has a term for dispersion.", "search": "At each distance r²SCAN searched the spins and the numbers of filled σ, π, δ and φ orbitals, in the like double-zeta basis, with real orbitals and the symmetry C2v. It moved one electron at a time, tried the neighbouring distances' configurations and orbitals, and tried opposite spins on the two atoms. The other methods ranked up to twelve of its configurations within 2 eV of its lowest, in that basis. Its own lowest few and each of theirs were then run in the triple-zeta basis, where each method gives its lowest. They all start from r²SCAN's orbitals, so they can miss a state that it puts higher or lacks, as where Hartree–Fock would part the two spins further, or slide into another of the same symmetry. No solution's stability was tested, so one may be a saddle point, and too high. For each free atom, up to eight within 2 eV were run in every method. A d-block atom was also run from every high-spin filling of its s and d orbitals, and of their hybrids. Under about 100 eV, Hartree–Fock then made a like search of its own for the pair, and gives the lower of its two results. MP2 and CCSD(T) weren't run on that search's states.", "correlated_methods": "CCSD(T) is unrestricted MP2 in the triple-zeta basis, plus the difference between CCSD(T) and MP2 in the double-zeta one, without its highest empty orbitals. For the pair it's the lowest over the configurations that are lowest in r²SCAN, ωB97M-V or MP2. A run with an amplitude over 0.6 has broken down, and isn't counted, for the pair or for an atom. CCSD(T) also needs the same Hartree–Fock determinant in both bases. So under 100 eV it isn't given where a jump in the difference between their MP2 correlation energies suggests otherwise, as at about 0.2% of points. MP2 and CCSD(T) correlate the outer 32 of the 52 electrons, and are given only at distances where a gap still lies between those and the rest. In MP2 tests of four heavy pairs that freeze shallow shells, that raised the repulsion by up to 4% at 20 to 110 eV, and by up to 16% at a few eV.", "formulas": "ZBL, Kr–C and Molière aren't calculations of this pair. They're the general screened Coulomb formulas that simulators of sputtering and implantation use, with the last two on Firsov's screening length, as in SDTrimSP's manual (Mutzke et al., report IPP 2019-02).", "numerical_checks": "A sample of 89 pairs was searched again, about twice as widely. Atoms with open d shells are the hardest to search, and there is one such atom in 39 of those pairs, and two in 14. Of the sample's 1845 distances, the second search was over 0.05 eV lower at 5 (at worst by 0.08 eV, for Mg–La at 2.2 Å, or 4% of its energy of 2.11 eV), and the first at 4 (at worst by 0.12 eV, for Br–Zr at 2 Å, or 7.1% of its energy of -1.67 eV). At 24 test geometries of 12 pairs, a much finer grid, exact integrals on the same density, and dropping fewer nearly dependent functions each moved r²SCAN's repulsion by at most 0.004 eV, and at most 0.7%.", "lab_check": "This sort of pair hasn't been checked against measurements, which we have only for pairs of noble gases. Pairs of noble gases missed our check against 26 curves of 14 pairs, which were fitted to the scattering of fast beams between 1954 and 1974, and mostly come from one review (Leonas, Sov. Phys. Usp. 15, 266 (1973)). At the middles of those curves, from 0.4 to 78 eV, r²SCAN's closest approach is off by a mean 5.4% (the mark was 5%, the signed mean is +3.7% and the worst 13%), CCSD(T)'s by 5.4% and the ZBL formula's by 9.7%. In its changes between pairs, of a mean 0.61 Å, r²SCAN is off by 21% (the mark was a third), with the right sign in 219 of the 222 over 0.1 Å.", "free_atoms_in_r²SCAN": {"O": {"spin": 2, "highest_filled_level_eV": -7.9}, "Ru": {"spin": 4, "highest_filled_level_eV": -4.29}}, "energies_eV": [{"distance_Å": 0.15, "r²SCAN": 11501.8, "LDA": 11489.9, "PBE0": 11499.1, "ωB97M-V": 11501.5, "Hartree–Fock": 11505.3, "ZBL": 11641.0, "Kr–C": 11491.0, "Molière": 11028.8}, {"distance_Å": 0.2, "r²SCAN": 6731.4, "LDA": 6720.1, "PBE0": 6730.4, "ωB97M-V": 6732.4, "Hartree–Fock": 6740.7, "ZBL": 6678.3, "Kr–C": 6623.1, "Molière": 6411.0}, {"distance_Å": 0.25, "r²SCAN": 4205.0, "LDA": 4195.7, "PBE0": 4203.9, "ωB97M-V": 4205.5, "Hartree–Fock": 4211.7, "ZBL": 4161.6, "Kr–C": 4164.5, "Molière": 4103.2}, {"distance_Å": 0.3, "r²SCAN": 2739.2, "LDA": 2731.2, "PBE0": 2738.3, "ωB97M-V": 2739.4, "Hartree–Fock": 2744.1, "MP2": 2739.9, "CCSD(T)": 2740.6, "ZBL": 2741.7, "Kr–C": 2770.0, "Molière": 2802.7}, {"distance_Å": 0.35, "r²SCAN": 1859.9, "LDA": 1852.7, "PBE0": 1859.2, "ωB97M-V": 1860.1, "Hartree–Fock": 1864.1, "MP2": 1859.9, "CCSD(T)": 1860.7, "ZBL": 1882.2, "Kr–C": 1917.0, "Molière": 2004.2}, {"distance_Å": 0.4, "r²SCAN": 1312.9, "LDA": 1306.3, "PBE0": 1312.3, "ωB97M-V": 1313.2, "Hartree–Fock": 1316.8, "MP2": 1312.8, "CCSD(T)": 1313.6, "ZBL": 1334.3, "Kr–C": 1367.0, "Molière": 1481.4}, {"distance_Å": 0.45, "r²SCAN": 956.2, "LDA": 950.2, "PBE0": 955.8, "ωB97M-V": 956.7, "Hartree–Fock": 960.1, "MP2": 956.1, "CCSD(T)": 956.9, "ZBL": 970.8, "Kr–C": 998.3, "Molière": 1121.9}, {"distance_Å": 0.5, "r²SCAN": 708.5, "LDA": 703.2, "PBE0": 708.2, "ωB97M-V": 709.0, "Hartree–Fock": 712.5, "MP2": 708.4, "CCSD(T)": 709.2, "ZBL": 721.7, "Kr–C": 743.4, "Molière": 865.3}, {"distance_Å": 0.6, "r²SCAN": 386.5, "LDA": 381.9, "PBE0": 386.0, "ωB97M-V": 386.5, "Hartree–Fock": 389.3, "MP2": 385.8, "CCSD(T)": 386.4, "ZBL": 419.5, "Kr–C": 432.3, "Molière": 534.9}, {"distance_Å": 0.7, "r²SCAN": 207.6, "LDA": 203.8, "PBE0": 207.1, "ωB97M-V": 207.4, "Hartree–Fock": 210.2, "MP2": 206.7, "CCSD(T)": 207.3, "ZBL": 256.8, "Kr–C": 264.3, "Molière": 342.5}, {"distance_Å": 0.8, "r²SCAN": 112.5, "LDA": 109.1, "PBE0": 112.1, "ωB97M-V": 112.1, "Hartree–Fock": 115.3, "MP2": 111.5, "CCSD(T)": 112.1, "ZBL": 163.4, "Kr–C": 167.9, "Molière": 224.6}, {"distance_Å": 0.9, "r²SCAN": 61.29, "LDA": 58.13, "PBE0": 60.96, "ωB97M-V": 60.89, "Hartree–Fock": 64.44, "MP2": 60.31, "CCSD(T)": 60.95, "ZBL": 107.1, "Kr–C": 109.9, "Molière": 149.8}, {"distance_Å": 1.0, "r²SCAN": 32.8, "LDA": 29.71, "PBE0": 32.56, "ωB97M-V": 32.42, "Hartree–Fock": 36.51, "MP2": 31.76, "CCSD(T)": 32.49, "ZBL": 71.85, "Kr–C": 73.58, "Molière": 101.2}, {"distance_Å": 1.1, "r²SCAN": 16.37, "LDA": 13.29, "PBE0": 16.24, "ωB97M-V": 16.04, "Hartree–Fock": 20.72, "MP2": 15.21, "CCSD(T)": 16.07, "ZBL": 49.19, "Kr–C": 50.19, "Molière": 69.05}, {"distance_Å": 1.2, "r²SCAN": 6.757, "LDA": 3.693, "PBE0": 6.741, "ωB97M-V": 6.504, "Hartree–Fock": 11.66, "MP2": 5.402, "CCSD(T)": 6.423, "ZBL": 34.26, "Kr–C": 34.72, "Molière": 47.53}, {"distance_Å": 1.3, "r²SCAN": 1.222, "LDA": -1.755, "PBE0": 1.367, "ωB97M-V": 1.095, "Hartree–Fock": 6.074, "MP2": -0.296, "CCSD(T)": 0.885, "ZBL": 24.24, "Kr–C": 24.3, "Molière": 32.94}, {"distance_Å": 1.4, "r²SCAN": -2.101, "LDA": -4.645, "PBE0": -1.868, "ωB97M-V": -2.088, "Hartree–Fock": 2.395, "MP2": -3.378, "CCSD(T)": -2.075, "ZBL": 17.39, "Kr–C": 17.16, "Molière": 22.97}, {"distance_Å": 1.5, "r²SCAN": -4.093, "LDA": -6.218, "PBE0": -3.588, "ωB97M-V": -3.661, "Hartree–Fock": 0.387, "MP2": -4.755, "CCSD(T)": -3.614, "ZBL": 12.63, "Kr–C": 12.21, "Molière": 16.1}], "closest_approach": {"about": "The turning point of a head-on collision with that energy in the centre-of-mass frame, by interpolating each method's energies.", "values": [{"energy_eV": 1, "distance_Å": {"r²SCAN": 1.305, "LDA": 1.242, "PBE0": 1.309, "ωB97M-V": 1.302, "Hartree–Fock": 1.455, "MP2": 1.271, "CCSD(T)": 1.297, "ZBL": 2.443, "Kr–C": 2.28, "Molière": 2.318}, "formulas'_errors_in_%_of_r²SCAN's_distance": {"ZBL": 87.2, "Kr–C": 74.7, "Molière": 77.6}, "of_the_methods_but_Hartree–Fock": {"spread_in_%_of_r²SCAN's_distance": 5.1, "against_ZBL": "all stop the atoms closer together"}}, {"energy_eV": 3, "distance_Å": {"r²SCAN": 1.262, "LDA": 1.21, "PBE0": 1.264, "ωB97M-V": 1.258, "Hartree–Fock": 1.38, "MP2": 1.235, "CCSD(T)": 1.254, "ZBL": 2.001, "Kr–C": 1.93, "Molière": 1.988}, "formulas'_errors_in_%_of_r²SCAN's_distance": {"ZBL": 58.6, "Kr–C": 52.9, "Molière": 57.6}, "of_the_methods_but_Hartree–Fock": {"spread_in_%_of_r²SCAN's_distance": 4.3, "against_ZBL": "all stop the atoms closer together"}}, {"energy_eV": 10, "distance_Å": {"r²SCAN": 1.16, "LDA": 1.129, "PBE0": 1.159, "ωB97M-V": 1.157, "Hartree–Fock": 1.225, "MP2": 1.146, "CCSD(T)": 1.156, "ZBL": 1.576, "Kr–C": 1.56, "Molière": 1.636}, "formulas'_errors_in_%_of_r²SCAN's_distance": {"ZBL": 35.9, "Kr–C": 34.5, "Molière": 41.1}, "of_the_methods_but_Hartree–Fock": {"spread_in_%_of_r²SCAN's_distance": 2.7, "against_ZBL": "all stop the atoms closer together"}}, {"energy_eV": 30, "distance_Å": {"r²SCAN": 1.014, "LDA": 0.999, "PBE0": 1.013, "ωB97M-V": 1.012, "Hartree–Fock": 1.035, "MP2": 1.008, "CCSD(T)": 1.012, "ZBL": 1.238, "Kr–C": 1.241, "Molière": 1.326}, "formulas'_errors_in_%_of_r²SCAN's_distance": {"ZBL": 22.1, "Kr–C": 22.4, "Molière": 30.8}, "of_the_methods_but_Hartree–Fock": {"spread_in_%_of_r²SCAN's_distance": 1.5, "against_ZBL": "all stop the atoms closer together"}}, {"energy_eV": 100, "distance_Å": {"r²SCAN": 0.819, "LDA": 0.814, "PBE0": 0.819, "ωB97M-V": 0.819, "Hartree–Fock": 0.824, "MP2": 0.818, "CCSD(T)": 0.819, "ZBL": 0.917, "Kr–C": 0.923, "Molière": 1.003}, "formulas'_errors_in_%_of_r²SCAN's_distance": {"ZBL": 11.9, "Kr–C": 12.6, "Molière": 22.4}, "of_the_methods_but_Hartree–Fock": {"spread_in_%_of_r²SCAN's_distance": 0.7, "against_ZBL": "all stop the atoms closer together"}}, {"energy_eV": 300, "distance_Å": {"r²SCAN": 0.641, "LDA": 0.639, "PBE0": 0.641, "ωB97M-V": 0.641, "Hartree–Fock": 0.642, "MP2": 0.64, "CCSD(T)": 0.641, "ZBL": 0.667, "Kr–C": 0.673, "Molière": 0.731}, "formulas'_errors_in_%_of_r²SCAN's_distance": {"ZBL": 4.1, "Kr–C": 5.1, "Molière": 14.0}, "of_the_methods_but_Hartree–Fock": {"spread_in_%_of_r²SCAN's_distance": 0.4, "against_ZBL": "all stop the atoms closer together"}}, {"energy_eV": 1000, "distance_Å": {"r²SCAN": 0.4427, "LDA": 0.4418, "PBE0": 0.4427, "ωB97M-V": 0.4428, "Hartree–Fock": 0.4434, "MP2": 0.4427, "CCSD(T)": 0.4429, "ZBL": 0.4452, "Kr–C": 0.4497, "Molière": 0.4718}, "formulas'_errors_in_%_of_r²SCAN's_distance": {"ZBL": 0.6, "Kr–C": 1.6, "Molière": 6.6}, "of_the_methods_but_Hartree–Fock": {"spread_in_%_of_r²SCAN's_distance": 0.2, "against_ZBL": "all stop the atoms closer together"}}, {"energy_eV": 3000, "distance_Å": {"r²SCAN": 0.2889, "LDA": 0.2886, "PBE0": 0.2889, "ωB97M-V": 0.2889, "Hartree–Fock": 0.2891, "ZBL": 0.2887, "Kr–C": 0.2898, "Molière": 0.2906}, "formulas'_errors_in_%_of_r²SCAN's_distance": {"ZBL": -0.1, "Kr–C": 0.3, "Molière": 0.6}, "of_the_methods_but_Hartree–Fock": {"spread_in_%_of_r²SCAN's_distance": 0.1, "against_ZBL": "they disagree on the sign"}}]}, "momentum_transfer_cross_section": {"about": "The classical scattering integral of 1 − cos θ over the impact area, at that energy in the centre-of-mass frame, by our own quadrature. A calculated curve counts only where it's positive, so the pair's attraction is left out. The nuclear stopping is the energy that the moving atom loses to one at rest, integrated over the impact area, and so is that area times half its loss in a head-on collision. It's for the elements' mean masses, and leaves out electronic stopping.", "values": [{"energy_eV": 100, "area_Å²": {"r²SCAN": 2.45, "LDA": 2.41, "PBE0": 2.44, "ωB97M-V": 2.44, "Hartree–Fock": 2.48, "MP2": 2.44, "CCSD(T)": 2.44, "ZBL": 3.19, "Kr–C": 3.24, "Molière": 3.79}, "formulas'_errors_in_%_of_r²SCAN's_area": {"ZBL": 30.6, "Kr–C": 32.4, "Molière": 54.9}, "nuclear_stopping": {"O on Ru": {"energy_in_the_laboratory_eV": 116, "eV_Å²": {"r²SCAN": 66.8, "ZBL": 87.3}}, "Ru on O": {"energy_in_the_laboratory_eV": 732, "eV_Å²": {"r²SCAN": 422.0, "ZBL": 551.0}}}}, {"energy_eV": 300, "area_Å²": {"r²SCAN": 1.54, "LDA": 1.53, "PBE0": 1.54, "ωB97M-V": 1.54, "Hartree–Fock": 1.55, "MP2": 1.54, "CCSD(T)": 1.54, "ZBL": 1.76, "Kr–C": 1.79, "Molière": 2.12}, "formulas'_errors_in_%_of_r²SCAN's_area": {"ZBL": 13.8, "Kr–C": 15.8, "Molière": 37.4}, "nuclear_stopping": {"O on Ru": {"energy_in_the_laboratory_eV": 347, "eV_Å²": {"r²SCAN": 127.0, "ZBL": 144.0}}, "Ru on O": {"energy_in_the_laboratory_eV": 2195, "eV_Å²": {"r²SCAN": 800.0, "ZBL": 910.0}}}}, {"energy_eV": 1000, "area_Å²": {"r²SCAN": 0.808, "LDA": 0.805, "PBE0": 0.808, "ωB97M-V": 0.809, "Hartree–Fock": 0.809, "MP2": 0.809, "CCSD(T)": 0.809, "ZBL": 0.823, "Kr–C": 0.84, "Molière": 0.96}, "formulas'_errors_in_%_of_r²SCAN's_area": {"ZBL": 1.8, "Kr–C": 3.9, "Molière": 18.8}, "nuclear_stopping": {"O on Ru": {"energy_in_the_laboratory_eV": 1158, "eV_Å²": {"r²SCAN": 221.0, "ZBL": 225.0}}, "Ru on O": {"energy_in_the_laboratory_eV": 7317, "eV_Å²": {"r²SCAN": 1400.0, "ZBL": 1420.0}}}}, {"energy_eV": 3000, "area_Å²": {"r²SCAN": 0.368, "LDA": 0.367, "PBE0": 0.368, "ωB97M-V": 0.368, "Hartree–Fock": 0.368, "ZBL": 0.368, "Kr–C": 0.374, "Molière": 0.394}, "formulas'_errors_in_%_of_r²SCAN's_area": {"ZBL": 0.0, "Kr–C": 1.6, "Molière": 7.1}, "nuclear_stopping": {"O on Ru": {"energy_in_the_laboratory_eV": 3475, "eV_Å²": {"r²SCAN": 302.0, "ZBL": 302.0}}, "Ru on O": {"energy_in_the_laboratory_eV": 21952, "eV_Å²": {"r²SCAN": 1910.0, "ZBL": 1910.0}}}}]}, "electronic_states": {"about": "In r²SCAN. The screening is the energy as a share of the bare nuclei's repulsion. The spin is the excess of electrons with one spin over those with the other, or 2S. Where S² is well over S(S + 1), the determinant mixes several spin states, and its spin needn't be the true ground state's. Other methods' spins are given where their lowest configuration's differs. A dipole is positive if the second atom's end is. The next configuration's energy is over the lowest's, and is given only where one that was run lies within 1 eV. It has to differ in its numbers of σ, π, δ or φ electrons, or of doubly filled orbitals.", "values": [{"distance_Å": 0.15, "screening": 0.34, "electrons": "22 σ, 22 π, 8 δ", "spin": 2, "S²": 2.05, "highest_filled_level_eV": -5.94, "dipole_D": -0.81, "starts_tried": 15}, {"distance_Å": 0.2, "screening": 0.266, "electrons": "23 σ, 21 π, 8 δ", "spin": 2, "S²": 2.0, "highest_filled_level_eV": -3.71, "dipole_D": -0.35, "next_configuration_eV": 0.4, "starts_tried": 12}, {"distance_Å": 0.25, "screening": 0.207, "electrons": "23 σ, 21 π, 8 δ", "spin": 2, "S²": 2.0, "highest_filled_level_eV": -3.78, "dipole_D": -0.14, "next_configuration_eV": 0.63, "starts_tried": 11}, {"distance_Å": 0.3, "screening": 0.162, "electrons": "23 σ, 21 π, 8 δ", "spin": 2, "S²": 2.0, "highest_filled_level_eV": -3.98, "dipole_D": -0.01, "next_configuration_eV": 0.55, "starts_tried": 11}, {"distance_Å": 0.35, "screening": 0.128, "electrons": "23 σ, 21 π, 8 δ", "spin": 2, "S²": 2.0, "highest_filled_level_eV": -4.2, "dipole_D": -0.13, "next_configuration_eV": 0.29, "starts_tried": 12}, {"distance_Å": 0.4, "screening": 0.104, "electrons": "23 σ, 21 π, 8 δ", "spin": 2, "S²": 2.01, "highest_filled_level_eV": -4.15, "dipole_D": -0.47, "next_configuration_eV": 0.12, "starts_tried": 12}, {"distance_Å": 0.45, "screening": 0.0849, "electrons": "23 σ, 21 π, 8 δ", "spin": 2, "S²": 2.01, "highest_filled_level_eV": -4.09, "dipole_D": -1.18, "next_configuration_eV": 0.2, "starts_tried": 12}, {"distance_Å": 0.5, "screening": 0.0699, "electrons": "23 σ, 21 π, 8 δ", "spin": 2, "S²": 2.01, "highest_filled_level_eV": -4.01, "dipole_D": -2.43, "next_configuration_eV": 0.69, "starts_tried": 13}, {"distance_Å": 0.6, "screening": 0.0457, "electrons": "23 σ, 21 π, 8 δ", "spin": 2, "S²": 2.01, "highest_filled_level_eV": -3.25, "dipole_D": -2.17, "spin_in_other_methods": {"LDA": 0, "PBE0": 0, "ωB97M-V": 0, "MP2": 0, "CCSD(T)": 0}, "next_configuration_eV": 0.05, "starts_tried": 11}, {"distance_Å": 0.7, "screening": 0.0287, "electrons": "24 σ, 20 π, 8 δ", "spin": 0, "S²": 0.0, "highest_filled_level_eV": -3.77, "dipole_D": -4.54, "spin_in_other_methods": {"Hartree–Fock": 2}, "next_configuration_eV": 0.45, "starts_tried": 9}, {"distance_Å": 0.8, "screening": 0.0178, "electrons": "24 σ, 20 π, 8 δ", "spin": 0, "S²": 0.0, "highest_filled_level_eV": -3.78, "dipole_D": -4.9, "next_configuration_eV": 0.69, "starts_tried": 8}, {"distance_Å": 0.9, "screening": 0.0109, "electrons": "24 σ, 20 π, 8 δ", "spin": 0, "S²": 0.0, "highest_filled_level_eV": -3.9, "dipole_D": -4.67, "next_configuration_eV": 0.9, "starts_tried": 8}, {"distance_Å": 1.0, "screening": 0.00647, "electrons": "24 σ, 20 π, 8 δ", "spin": 0, "S²": 0.0, "highest_filled_level_eV": -4.11, "dipole_D": -3.99, "next_configuration_eV": 0.96, "starts_tried": 7}, {"distance_Å": 1.1, "screening": 0.00355, "electrons": "24 σ, 20 π, 8 δ", "spin": 0, "S²": 0.0, "highest_filled_level_eV": -4.35, "dipole_D": -3.07, "next_configuration_eV": 0.79, "starts_tried": 7}, {"distance_Å": 1.2, "screening": 0.0016, "electrons": "24 σ, 20 π, 8 δ", "spin": 0, "S²": 0.0, "highest_filled_level_eV": -4.59, "dipole_D": -2.05, "spin_in_other_methods": {"Hartree–Fock": 2}, "next_configuration_eV": 0.41, "starts_tried": 29}, {"distance_Å": 1.3, "screening": 0.000313, "electrons": "23 σ, 21 π, 8 δ", "spin": 2, "S²": 2.0, "highest_filled_level_eV": -3.97, "dipole_D": -0.31, "spin_in_other_methods": {"LDA": 0, "PBE0": 0, "ωB97M-V": 0, "MP2": 0, "CCSD(T)": 0}, "next_configuration_eV": 0.03, "starts_tried": 34}, {"distance_Å": 1.4, "screening": -0.00058, "electrons": "23 σ, 21 π, 8 δ", "spin": 2, "S²": 2.0, "highest_filled_level_eV": -4.53, "dipole_D": 0.62, "spin_in_other_methods": {"Hartree–Fock": 4, "MP2": 0, "CCSD(T)": 0}, "next_configuration_eV": 0.17, "starts_tried": 37}, {"distance_Å": 1.5, "screening": -0.00121, "electrons": "23 σ, 22 π, 7 δ", "spin": 4, "S²": 6.01, "highest_filled_level_eV": -5.18, "dipole_D": 1.75, "spin_in_other_methods": {"LDA": 2, "ωB97M-V": 2, "MP2": 0, "CCSD(T)": 2}, "next_configuration_eV": 0.36, "starts_tried": 33}]}, "convergence_with_the_basis": [{"distance_Å": 0.3, "r²SCAN_eV": {"double_zeta": 2751.4, "triple_zeta": 2739.2, "quadruple_zeta": 2738.1}, "triple_over_quadruple_in_%": 0.0}, {"distance_Å": 0.6, "r²SCAN_eV": {"double_zeta": 391.4, "triple_zeta": 386.5, "quadruple_zeta": 385.6}, "triple_over_quadruple_in_%": 0.2}, {"distance_Å": 1.0, "r²SCAN_eV": {"double_zeta": 33.98, "triple_zeta": 32.8, "quadruple_zeta": 32.6}, "triple_over_quadruple_in_%": 0.6}, {"distance_Å": 1.3, "r²SCAN_eV": {"double_zeta": 1.493, "triple_zeta": 1.222, "quadruple_zeta": 1.202}, "triple_over_quadruple_in_%": 1.6}], "against_VASP": {"about": "How close VASP's PAW files can come. These are other runs than those above: r²SCAN without spin and with Fermi smearing of 0.3 eV, for the pair and its atoms, so that both codes treat spin and occupations alike. The values are free energies. VASP had its PBE-made files, a cubic box of 11 Å and the stated cutoff. Its error is against PySCF with all electrons, and includes those of its frozen cores, its overlapping spheres, its cutoff and its box, and that of PySCF's basis. The box's reached 3.5% in tests with Cs, at 3 eV. VASP's error is given as a percentage only where the all-electron repulsion is over 3 eV. A null is a run that didn't converge or finish, as VASP's may not where its spheres overlap far.", "values": [{"distance_Å": 0.7, "all_electrons_eV": 204.3, "VASP_eV": {"O and Ru at 400 eV": 163.6, "O and Ru_pv at 400 eV": 243.8, "O_h_GW and Ru_sv_GW at 900 eV": 225.7}, "error_in_%": {"O and Ru at 400 eV": -19.9, "O and Ru_pv at 400 eV": 19.3, "O_h_GW and Ru_sv_GW at 900 eV": 10.5}}, {"distance_Å": 0.8, "all_electrons_eV": 109.3, "VASP_eV": {"O and Ru at 400 eV": 98.45, "O and Ru_pv at 400 eV": 141.7, "O_h_GW and Ru_sv_GW at 900 eV": 119.5}, "error_in_%": {"O and Ru at 400 eV": -9.9, "O and Ru_pv at 400 eV": 29.7, "O_h_GW and Ru_sv_GW at 900 eV": 9.4}}, {"distance_Å": 0.9, "all_electrons_eV": 58.08, "VASP_eV": {"O and Ru at 400 eV": 58.07, "O and Ru_pv at 400 eV": 79.66, "O_h_GW and Ru_sv_GW at 900 eV": 61.93}, "error_in_%": {"O and Ru at 400 eV": 0.0, "O and Ru_pv at 400 eV": 37.1, "O_h_GW and Ru_sv_GW at 900 eV": 6.6}}, {"distance_Å": 1.0, "all_electrons_eV": 29.6, "VASP_eV": {"O and Ru at 400 eV": 32.16, "O and Ru_pv at 400 eV": 42.06, "O_h_GW and Ru_sv_GW at 900 eV": 31.19}, "error_in_%": {"O and Ru at 400 eV": 8.6, "O and Ru_pv at 400 eV": 42.1, "O_h_GW and Ru_sv_GW at 900 eV": 5.4}}, {"distance_Å": 1.1, "all_electrons_eV": 13.14, "VASP_eV": {"O and Ru at 400 eV": 15.28, "O and Ru_pv at 400 eV": 19.39, "O_h_GW and Ru_sv_GW at 900 eV": 13.87}, "error_in_%": {"O and Ru at 400 eV": 16.3, "O and Ru_pv at 400 eV": 47.5, "O_h_GW and Ru_sv_GW at 900 eV": 5.6}}, {"distance_Å": 1.2, "all_electrons_eV": 3.432, "VASP_eV": {"O and Ru at 400 eV": 4.604, "O and Ru_pv at 400 eV": 6.144, "O_h_GW and Ru_sv_GW at 900 eV": 3.749}, "error_in_%": {"O and Ru at 400 eV": 34.1, "O and Ru_pv at 400 eV": 79.0, "O_h_GW and Ru_sv_GW at 900 eV": 9.2}}, {"distance_Å": 1.3, "all_electrons_eV": -2.247, "VASP_eV": {"O and Ru at 400 eV": -1.736, "O and Ru_pv at 400 eV": -1.176, "O_h_GW and Ru_sv_GW at 900 eV": -2.112}}, {"distance_Å": 1.4, "all_electrons_eV": -5.419, "VASP_eV": {"O and Ru at 400 eV": -5.179, "O and Ru_pv at 400 eV": -4.992, "O_h_GW and Ru_sv_GW at 900 eV": -5.357}}, {"distance_Å": 1.5, "all_electrons_eV": -7.017, "VASP_eV": {"O and Ru at 400 eV": -6.861, "O and Ru_pv at 400 eV": -6.829, "O_h_GW and Ru_sv_GW at 900 eV": -6.985}}, {"distance_Å": 1.6, "all_electrons_eV": -7.638, "VASP_eV": {"O and Ru at 400 eV": -7.522, "O and Ru_pv at 400 eV": -7.547, "O_h_GW and Ru_sv_GW at 900 eV": -7.618}}, {"distance_Å": 1.8, "all_electrons_eV": -7.356, "VASP_eV": {"O and Ru at 400 eV": -7.307, "O and Ru_pv at 400 eV": -7.327, "O_h_GW and Ru_sv_GW at 900 eV": -7.348}}, {"distance_Å": 2.0, "all_electrons_eV": -6.284, "VASP_eV": {"O and Ru at 400 eV": -6.273, "O and Ru_pv at 400 eV": -6.271, "O_h_GW and Ru_sv_GW at 900 eV": -6.277}}]}, "run_times": ["a free atom's levels in PySCF, in r²SCAN and then Hartree–Fock, to choose its frozen core, 2 runs (1 atoms): 2 to 31 s each on 16 vCPUs (AMD EPYC).", "all-electron runs of a free atom in PySCF: a search of its configurations in r²SCAN, and then LDA, PBE0, ωB97M-V, Hartree–Fock, MP2 and CCSD(T), 2 runs (1 atoms): 7 to 191 s each on 16 vCPUs (AMD EPYC).", "all-electron runs of the pair at each distance in PySCF: a search of its configurations in r²SCAN, and then LDA, PBE0, ωB97M-V, Hartree–Fock, MP2 and CCSD(T) (2 atoms): 2,363 s on 32 vCPUs (AMD EPYC).", "a search of the pair's configurations, in all-electron Hartree–Fock in PySCF (2 atoms): 306 s on 16 vCPUs (AMD EPYC).", "all-electron runs of a free atom in PySCF, from each high-spin filling of its s and d orbitals: r²SCAN, LDA, PBE0, ωB97M-V, Hartree–Fock, MP2 and CCSD(T) (1 atoms): 542 s on 16 vCPUs (AMD EPYC).", "all-electron r²SCAN single points without spin in PySCF, of the pair and its atoms (2 atoms): 116 s on 16 vCPUs (Intel Xeon)."]}